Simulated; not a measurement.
{"formula": "GaSbTe3", "space_group": "P2_1/m", "property": "band gap under pressure", "method": {"name": "r²SCAN+rVV10, from cells of slightly less and more volume with the shape and atoms relaxed, at 0 K", "program": "dft", "known_error": "In our tests of r²SCAN on nine mostly stiff crystals without moments, the gap's dE/d ln V was on average 1.0 eV from the measured one and its dE/dP 7 meV per GPa, though a soft crystal's error per GPa can be many times that."}, "notes": ["Its molecules, chains or layers are only weakly bound to one another, so the modulus, and any slope per GPa, is rough.", "The slopes leave out spin–orbit coupling, which can change them.", "The remaining notes are on the crystal's structure and ground state.", "Without spin–orbit coupling, a narrow gap in r²SCAN+rVV10 of a compound of Sb, Te, Hg or Tl can be too wide as well as too narrow."], "values": {"gap_slope_with_pressure_meV_per_GPa": -162, "gap_slope_with_log_volume_eV": 3.05, "least_direct_gap_slope_with_log_volume_eV": 3.28, "hydrostatic_bulk_modulus_GPa": 18.8}, "structure": {"cell": {"a": 6.896, "b": 4.231, "c": 11.515, "beta": 98.62}, "sites": [["Ga", "2e", 0.0194, 0.25, 0.2578], ["Sb", "2e", 0.4421, 0.25, 0.8255], ["Te", "2e", 0.1213, 0.25, 0.6342], ["Te", "2e", 0.3933, 0.25, 0.3248], ["Te", "2e", 0.7932, 0.25, 0.0538]], "relaxed_in": "r²SCAN+rVV10", "starting_structure": "a calculated one from the Alexandria database"}, "ground_state": {"method": "r²SCAN+rVV10", "program": "dft", "energy_above_hull_meV_per_atom": 45, "band_gap_eV": 0.22, "band_gap_with_spin_orbit_eV": 0.18, "magnetic_order": "none"}, "notes_on_the_results": {"notes": ["With 1% less and more volume (steps of 0.01 in ln V), and the shape and atoms relaxed, the pressure changes by +0.20 and −0.18 GPa, which is a bulk modulus of 18.8 GPa. Each 1% of volume changes a by 0.06%, b by 0.18% and c by 0.80%, and the angles too.", "The r²SCAN+rVV10 gap changes by −30 meV when squeezed and by +31 meV when stretched, so dE/d ln V is 3.05 eV and dE/dP is −162.5 meV per GPa.", "The least direct gap changes by −33 meV when squeezed and by +33 meV when stretched, so its dE/d ln V is 3.28 eV and its dE/dP is −174.8 meV per GPa."]}, "run_times": {"this_property": ["r²SCAN+rVV10 relaxation in a fixed cell, 9 runs (10 atoms, 126 k-points): from 12 s (1 step) to 36 s (7 steps) on 16 vCPUs (Intel Xeon), summing to 3.6 min.", "r²SCAN+rVV10 single point with band energies, 3 runs (10 atoms, 72 k-points): from 18 s (bands at 150 k-points) to 36 s (bands at 131 k-points) on 16 vCPUs (Intel Xeon), summing to 78 s.", "Together these used 79 vCPU-minutes."]}}